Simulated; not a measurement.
{"formula": "La10Ga5Br4", "space_group": "I4/mcm", "property": "optical response and colour of a metal", "method": {"name": "r²SCAN+rVV10", "program": "dft", "known_error": "In our tests on 21 metals, its reflectance near 633 nm missed the measured one by 4 percentage points in the median, but by 19 to 28 in copper, TiN and AuAl₂, and in an earlier test by 38 in VN."}, "notes": ["The spectrum is that of independent particles, without local fields or spin–orbit coupling. The free electrons' damping isn't calculated, but taken as 0.1 eV. The transitions between bands are smeared by 0.1 eV, and their lifetimes, which would smooth peaks and dips, are left out.", "A reflectance is a flat surface's at normal incidence, and the colour is that of its mirror reflection in daylight. They and ε are means over polarisations. The film is free-standing and has that mean ε, and the sunlight is AM1.5G. The sphere is far smaller than the wavelength, and a value for a range is a mean over photon energy.", "These are the figures of the magnetic order that is given, and can change much with that order. The plasma energy and colour can be far off if the moments are false. r²SCAN+rVV10 misplaces the f levels of La, so the transitions from or to them are unreliable.", "The lowest plasmon is taken as the first energy at which ε₁ rises through zero with an ε₂ under 2, or under 5 if that zero is sharp. The strongest peak of energy loss can lie far higher. Over 8 eV ε₁ often grazes zero, so the plasmon can be many eV wide, and another zero could have counted. Its energy hasn't been tested against measurement."], "caution": "The crystal's structure or ground state is in some doubt; see the notes after the results.", "structure": {"cell": {"a": 8.185, "c": 32.384}, "sites": [["La", "8f", 0, 0, 0.1545], ["La", "16l", 0.1676, 0.6676, 0.2028], ["La", "16l", 0.1703, 0.6703, 0.0734], ["Ga", "4a", 0, 0, 0.25], ["Ga", "16l", 0.1218, 0.6218, 0.3652], ["Br", "8f", 0, 0, 0.056], ["Br", "8h", 0.3568, 0.8568, 0]], "relaxed_in": "r²SCAN+rVV10", "starting_structure": "a measured one from the Crystallography Open Database"}, "values": {"unscreened_plasma_energy_of_free_electrons_eV": 1.24, "least_unscreened_plasma_energy_over_polarisations_eV": 0.96, "polarisation_of_plasmon_and_onset": "across c", "lowest_plasmon_eV": 11.03, "interband_onset_eV": null, "reflectance_percent": {"450 nm": 50, "550 nm": 52, "633 nm": 52, "650 nm": 51}, "permittivity_at_633_nm": {"ε1": 1.3, "ε2": 19}, "interband_ε2": {"0.5 eV": 33, "0.75 eV": 31, "1 eV": 28, "1.25 eV": 23, "1.5 eV": 21, "2 eV": 18, "3 eV": 8.7, "5 eV": 5.4}, "colour_CIELAB": {"L*": 77, "a*": -1, "b*": 2, "C*": 2}, "sunlight_absorbed_by_an_opaque_piece_percent": 48, "daylight_through_a_10_nm_film_percent": 27, "width_of_hyperbolic_range_eV": 0.0, "absorption_of_a_small_sphere_in_water_um2_per_um3": {"400 to 700 nm": 21, "700 to 1350 nm": 5.6}, "mean_interband_ε2_from_800_to_2500_nm": 27}, "ground_state": {"method": "r²SCAN+rVV10", "program": "dft", "energy_above_hull_meV_per_atom": 0, "magnetic_order": "ferromagnetic", "kind_of_order_is_decided_in_this_method": false}, "notes_on_the_results": {"notes": ["The free electrons' plasma energy is 1.24 eV (1.4 across c and 1.0 along c). The plasmon is given for light polarised across c, where the crystal conducts best. That polarisation's ε₁ first rises through zero at 3.89 eV, but with an ε₂ of 5.0 that is too damped to count as a plasmon. The lowest zero that is sharp, or has little loss, is the plasmon at 11.03 eV.", "Up to 8 eV, the mean ε₂ of the transitions between bands has a local peak of 6.6 at 5.7 eV. For light polarised across c, the ε₂ of the transitions between bands is already over 1 at 0.3 eV, the lowest energy that is looked at, so no onset is given. A clear window, in which it stays under 1 just above the plasmon, is looked for only where the plasmon lies under 5 eV.", "At 633 nm, depending on the polarisation, it reflects 52% across c and 50% along c, a contrast of 2 points.", "The absorption of a small sphere of it in water has no strong, clear peak between 0.5 and 5 eV, but rises to 51 μm² per μm³ by 5 eV. The sphere's plasmon needs ε₁ near −3.5 and a small ε₂.", "From 1.98 eV to 2.27 eV, ε₁ is negative for one polarisation and positive for another, and that is the widest of several such stretches. But to count as hyperbolic it has to be larger in size than ε₂ in both, and no such range is 0.05 eV wide. Within that stretch it comes nearest at 2.15 eV, where ε is −2.0 + 17i across c and 2.0 + 18i along c.", "The remaining notes are on the crystal's structure and ground state.", "The magnetic order is undecided, since a rougher run with opposed spins, which are slight within the atomic spheres, ended near or below parallel spins and wasn't followed up. DFT often gives a metal weak moments that the real one lacks, so this one's may not be real."]}, "run_times": {"this_property": ["r²SCAN+rVV10 single point with independent-particle optics (38 atoms, 100 k-points, 50-point k-mesh for the optics, 736 bands, k·p interpolation between the k-points, spin-polarised): 8.9 min on 16 vCPUs (AMD EPYC)."]}}